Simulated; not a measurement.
{"formula": "Rb2TcI2Br4", "space_group": "C2/m", "property": "band gap", "method": {"name": "HSE06, without phonons or spin–orbit coupling", "program": "dft", "known_error": "In our one test on a magnet of a 4d or 5d metal HSE06's gap was about 2 eV wider than the measured one, and in 44 magnetic insulators of 3d metals it missed by 0.7 eV on average."}, "notes": ["Whether the gap is direct is judged in the zone of the magnetic cell, which is twice as large as the crystal's primitive cell and folds its bands.", "Spin–orbit coupling, which is left out, may change this gap.", "The remaining notes are on the crystal's structure and ground state.", "r²SCAN+rVV10 can choose the wrong magnetic order, or give one to a crystal that really has none."], "values": {"band_gap_eV": 2.31, "gap_type": "direct", "least_direct_gap_eV": 2.31, "band_gap_with_spin_orbit_eV": null}, "structure": {"cell": {"a": 13.174, "b": 7.555, "c": 7.584, "beta": 124.99}, "sites": [["Rb", "4i", 0.2501, 0, 0.7644], ["Tc", "2a", 0, 0, 0], ["I", "4i", 0.2532, 0, 0.2779], ["Br", "8j", 0.0115, 0.2358, 0.7768]], "relaxed_in": "r²SCAN+rVV10", "starting_structure": "a calculated one from the Alexandria database"}, "ground_state": {"method": "r²SCAN+rVV10", "program": "dft", "energy_above_hull_meV_per_atom": 9, "band_gap_eV": 1.54, "band_gap_with_spin_orbit_eV": 1.34, "magnetic_order": "antiferromagnetic"}, "notes_on_the_results": {"notes": ["HSE06 with spin–orbit coupling isn't set up here for magnets. The change that the coupling makes in r²SCAN+rVV10 would leave a gap of 2.10 eV, but what it does to this partly filled shell there needn't hold in HSE06."]}, "run_times": {"this_property": ["HSE06 single point with band energies (18 atoms, 12 k-points, bands at 8 k-points, spin-polarised): 46 s on 16 vCPUs (AMD EPYC)."]}}